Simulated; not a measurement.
{"formula": "C8H12N2S4", "space_group": "P2_1/c", "property": "spin–orbit splittings at the band edges", "method": {"name": "r²SCAN with spin–orbit coupling", "program": "dft", "known_error": "In our tests on 11 semiconductors with no atom heavier than tellurium, r²SCAN's split-off energies were typically 5% under the measured ones (in Carrier and Wei, arXiv:cond-mat/0403409), while its gaps are usually too narrow, and its spin splittings have had only one test against measurement (Sakano et al., arXiv:1205.3005)."}, "notes": ["The bands, and so the gap, were made self-consistent with spin–orbit coupling, with no atom moved.", "The crystal has an inversion, which with time reversal keeps every level twofold, so no band's spins are split.", "Coordinates of k are in the reciprocal axes of the conventional cell.", "The remaining notes are on the crystal's structure and ground state.", "In a crystal of molecules, the gap in r²SCAN+rVV10 was typically 35 to 45% narrower than by G₀W₀ in our tests."], "structure": {"cell": {"a": 5.539, "b": 9.918, "c": 10.036, "beta": 96.53}, "sites": [["C", "4e", -0.0098, 0.2017, 0.3712], ["C", "4e", 0.0184, 0.7233, 0.2813], ["C", "4e", 0.2722, 0.0614, 0.2461], ["C", "4e", 0.4379, 0.5591, 0.5296], ["H", "4e", 0.0088, 0.2045, 0.9279], ["H", "4e", 0.0524, 0.1769, 0.6963], ["H", "4e", 0.167, 0.6458, 0.102], ["H", "4e", 0.206, 0.7192, 0.3279], ["H", "4e", 0.2424, 0.5577, 0.4996], ["H", "4e", 0.5147, 0.6547, 0.501], ["N", "4e", 0.1265, 0.122, 0.159], ["S", "4e", 0.2615, 0.1006, 0.4182], ["S", "4e", 0.4861, 0.5591, 0.7115]], "relaxed_in": "r²SCAN+rVV10", "starting_structure": "a measured one from the Crystallography Open Database"}, "values": {"r²SCAN_gap_without_the_coupling_eV": 3.94, "r²SCAN_gap_with_the_coupling_eV": 3.94, "valence_top_at": "zone-boundary point k = (0.5, 0, 0)", "conduction_bottom_at": "near k = (0.38, 0, −0.21)", "valence_spin_splitting_meV": 0, "valence_spin_splitting_coefficient_α_eV_Å": 0, "conduction_spin_splitting_meV": 0, "conduction_spin_splitting_coefficient_α_eV_Å": 0}, "ground_state": {"method": "r²SCAN+rVV10", "program": "dft", "energy_above_hull_meV_per_atom": 189, "magnetic_order": "none"}, "notes_on_the_results": {"notes": ["Without the coupling, neither edge is a threefold level that lies clear of the other bands, so no split-off energy is given.", "The remaining notes are on the crystal's structure and ground state.", "Its volume ends 7% smaller than in the measured structure from which it began. The calculation leaves out thermal and zero-point expansion."]}, "run_times": {"this_property": ["r²SCAN single point, 2 runs (52 atoms): 6 s (20 k-points) and 12 s (72 k-points) on 16 vCPUs (AMD EPYC).", "r²SCAN single point with band energies, 2 runs (52 atoms, 20 k-points): 5 s (bands at 15 k-points) and 15 s (bands at 55 k-points) on 16 vCPUs (AMD EPYC).", "r²SCAN+SOC single point with band energies (52 atoms, 20 k-points, with a search for the band edges over many further k-points): 20 s on 16 vCPUs (AMD EPYC).", "Together these used 15 vCPU-minutes."]}}